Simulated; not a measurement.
{"material": "amorphous As₃₁Sb₃₁Se₃₈", "family": "infrared chalcogenide glasses", "design": {"base": "Se", "second": "As", "second_percent": 31, "third": "Sb", "third_percent": 31, "fourth": null, "fourth_percent": 0}, "nominal_atomic_percent": {"As": 31.0, "Sb": 31.0, "Se": 38.0}, "method": "One cell of this glass, which learned potentials quenched from the melt and DFT then relaxed. One cell's values scatter about the glass's. The melts were cooled under a load, which was chosen to bring six trial glasses near their measured densities. So fast a quench leaves more disorder than a real glass has, and the composition may really crystallise or unmix. VASP then calculated the cells in r²SCAN+rVV10 at one k-point, without spin. A cell counts as relaxed if no force is over 0.15 eV/Å. A learned potential proposes how the ions follow a strain or a field, and directions in which it slides are pinned. That can leave one cell's modulus a fifth too high. The moduli are Voigt's averages, an upper bound. Neighbours are counted within 0.4 Å of the sum of their covalent radii but not across four-membered rings, and their means are over the atoms. The mean bond length averages each kind of bond's median. The formation energy is from the elements' crystals and molecules, whose runs had their own cutoff and k-meshes, with no correction. The electrons' responses are plain r²SCAN's. The spectrum is of independent electrons on a finer mesh, with the empty bands raised by HSE06's shift. Tauc's line is fitted where α is 100,000 to 400,000 per cm. The index is at 1550 nm, from that spectrum alone. The index leaves out the defects' absorption, below the Tauc gap or under 0.25 eV in r²SCAN. A nearly gapless cell's index can be a fifth from the others'.", "check_against_measurements": {"summary": "Against measurements on chalcogenide films and glasses, this method's mean error, and its root-mean-square error in a change, were: density 3% low and 4% (32 cases, and 1 with no value); Young's modulus 14% low and 20% (32 cases); index 7% high and 11% (18 cases); dielectric constant κ 4% high and 24% (8 cases, and 2 with no value); Tauc gap 22% low and 29% (27 cases). Over amorphous materials of all sorts, they were 1% high and 2% for 50 bond lengths, and 1% high and 13% for 53 coordination numbers. Between like materials the Tauc gap did no better than predicting no change. There were too few cases to judge dielectric constant κ. No formation energy or thermal conductivity was compared.", "properties": {"density": {"bar": "met", "least_change_taken_as_resolved": "10%"}, "Young's modulus": {"bar": "missed, with an error in a change of 20%, against a bar of 13% and 44% for predicting no change", "least_change_taken_as_resolved": "22%"}, "refractive index": {"bar": "missed, with an error in a change of 11%, against a bar of 3.5% and 22% for predicting no change", "least_change_taken_as_resolved": "13%"}, "mean bond length": {"bar": "missed, with an error in a change of 2.7% among films, against a bar of 2% and 22% for predicting no change", "least_change_taken_as_resolved": "4%"}, "mean coordination number": {"bar": "missed, with an error in a change of 13% (15% among films), against a bar of 10% and 69% for predicting no change", "least_change_taken_as_resolved": "17%"}}, "failed": {"Tauc gap, between like materials": "an error in a change of 29%, against a bar of 9% and 24% for predicting no change"}}, "atoms_in_the_cell": {"As": 31, "Sb": 31, "Se": 38}, "density_g_per_cm3": 5.226, "youngs_modulus_gpa": 23.985, "mean_coordination": 2.74, "mean_bond_length_angstrom": 2.607, "formation_energy_ev_per_atom": -0.057, "bulk_modulus_gpa": 16.876, "shear_modulus_gpa": 9.494, "failures": [], "structure_from_the_learned_potential": {"cubic_cell_side_angstrom": 14.154, "positions_angstrom": {"As": [[7.143, 4.253, 3.367], [14.099, 9.581, 10.299], [7.031, 2.657, 5.268], [3.847, 9.768, 9.431], [8.858, 3.25, 13.092], [11.473, 5.368, 13.998], [8.822, 12.233, 10.743], [9.687, 2.449, 1.147], [6.82, 5.409, 6.835], [10.198, 12.944, 8.761], [1.375, 6.639, 9.294], [9.348, 3.031, 6.168], [9.594, 4.173, 2.915], [9.451, 6.59, 4.952], [7.437, 1.345, 1.258], [10.965, 12.207, 12.057], [9.268, 5.319, 7.098], [2.446, 11.227, 7.32], [8.249, 13.245, 0.626], [12.459, 7.783, 10.859], [6.657, 7.232, 8.456], [9.463, 1.223, 11.864], [10.325, 13.957, 13.701], [10.053, 5.124, 12.009], [9.957, 6.237, 1.615], [7.008, 6.438, 4.578], [7.77, 5.977, 0.522], [2.125, 8.474, 10.794], [7.83, 9.261, 7.71], [6.357, 3.47, 13.381], [12.314, 13.727, 10.595]], "Sb": [[1.357, 6.808, 2.607], [12.742, 6.108, 5.25], [9.268, 9.694, 9.996], [13.396, 1.019, 0.28], [2.17, 12.172, 0.329], [4.176, 7.755, 7.639], [1.93, 10.201, 4.931], [4.403, 5.231, 1.045], [4.489, 9.153, 13.191], [10.615, 12.643, 5.244], [0.619, 12.81, 11.257], [5.723, 2.528, 9.637], [9.788, 9.117, 5.82], [12.667, 7.792, 13.533], [2.314, 2.924, 3.642], [3.557, 13.615, 6.239], [7.245, 0.413, 3.79], [11.959, 2.086, 11.465], [5.242, 11.312, 2.326], [10.382, 9.276, 2.12], [8.104, 7.01, 12.293], [3.485, 4.718, 9.343], [0.555, 3.694, 0.15], [0.195, 8.583, 7.76], [11.677, 2.362, 4.873], [0.133, 12.517, 7.404], [1.096, 1.962, 8.794], [13.601, 11.379, 2.266], [6.329, 12.757, 12.989], [9.31, 1.768, 8.561], [6.305, 10.936, 6.129]], "Se": [[2.851, 3.227, 7.335], [11.556, 3.106, 9.151], [1.126, 0.456, 6.116], [13.937, 0.034, 2.555], [5.562, 1.585, 12.093], [4.683, 8.932, 5.387], [2.409, 6.402, 14.136], [12.747, 8.584, 2.785], [9.838, 0.335, 3.574], [4.829, 13.51, 0.929], [3.517, 5.427, 3.554], [1.07, 6.74, 5.382], [4.384, 1.592, 4.24], [1.412, 0.465, 12.999], [3.353, 11.412, 12.289], [13.823, 5.794, 10.735], [13.886, 4.751, 2.397], [13.977, 11.081, 13.779], [3.212, 9.848, 1.597], [8.545, 12.799, 6.907], [13.208, 3.824, 6.403], [2.751, 2.593, 1.094], [11.092, 11.797, 2.03], [6.492, 0.581, 8.297], [2.382, 13.979, 9.569], [11.897, 0.378, 6.606], [10.353, 8.994, 13.614], [11.246, 10.711, 8.614], [6.652, 10.36, 14.152], [2.078, 3.334, 10.96], [8.028, 3.712, 9.739], [5.823, 9.208, 10.86], [5.945, 5.369, 11.904], [13.489, 11.075, 5.376], [7.939, 10.25, 4.217], [6.038, 7.383, 1.411], [12.058, 7.359, 7.492], [3.049, 12.405, 3.937]]}}, "structure_relaxed_by_dft": {"cubic_cell_side_angstrom": 14.246, "positions_angstrom": {"As": [[7.195, 4.33, 3.431], [14.162, 9.518, 10.461], [7.111, 2.739, 5.318], [3.797, 9.646, 9.629], [8.859, 3.28, 13.19], [11.484, 5.36, 14.11], [8.909, 12.198, 10.654], [9.7, 2.466, 1.142], [6.867, 5.458, 6.971], [10.303, 12.942, 8.731], [1.365, 6.585, 9.479], [9.412, 3.073, 6.228], [9.632, 4.225, 2.904], [9.521, 6.634, 5.038], [7.402, 1.341, 1.275], [10.996, 12.304, 12.098], [9.328, 5.353, 7.191], [2.614, 11.361, 7.222], [8.286, 13.323, 0.674], [12.502, 7.692, 10.928], [6.833, 7.291, 8.624], [9.423, 1.224, 11.921], [10.326, 14.073, 13.749], [10.088, 5.134, 12.094], [9.964, 6.317, 1.616], [7.085, 6.519, 4.694], [7.814, 5.974, 0.481], [2.071, 8.375, 11.046], [7.825, 9.436, 7.864], [6.311, 3.463, 13.273], [12.386, 13.831, 10.64]], "Sb": [[1.411, 6.856, 2.55], [12.866, 6.252, 5.261], [9.561, 9.651, 9.932], [13.459, 1.071, 0.287], [2.389, 12.335, 0.384], [4.293, 7.603, 7.887], [1.814, 10.468, 4.84], [4.526, 5.201, 1.124], [4.622, 9.215, 13.519], [10.771, 12.86, 5.234], [0.51, 12.823, 11.426], [5.841, 2.564, 9.539], [9.692, 9.173, 5.974], [12.689, 7.773, 13.619], [2.274, 3.003, 3.645], [3.605, 13.816, 6.138], [7.332, 0.488, 3.845], [11.948, 2.086, 11.526], [5.185, 11.599, 2.779], [10.421, 9.435, 2.086], [8.179, 7.063, 12.372], [3.522, 4.761, 9.542], [0.62, 3.745, 0.104], [0.294, 8.576, 7.931], [11.756, 2.49, 4.953], [0.353, 12.697, 7.521], [1.135, 2.014, 8.969], [13.681, 11.47, 2.156], [6.318, 12.752, 13.157], [9.386, 1.678, 8.539], [5.851, 10.743, 5.618]], "Se": [[2.815, 3.357, 7.474], [11.611, 3.085, 9.203], [1.181, 0.592, 6.172], [13.983, 0.064, 2.55], [5.679, 1.555, 11.96], [4.373, 8.619, 5.484], [2.557, 6.378, 14.243], [12.783, 8.705, 2.685], [9.919, 0.459, 3.595], [4.759, 13.855, 0.691], [3.494, 5.472, 3.596], [1.082, 6.938, 5.366], [4.389, 1.75, 4.311], [1.391, 0.389, 13.123], [3.462, 11.416, 12.458], [13.9, 5.707, 10.901], [14.008, 4.797, 2.353], [14.167, 11.092, 13.842], [3.417, 9.925, 1.813], [8.689, 12.729, 6.848], [13.281, 3.977, 6.466], [2.775, 2.614, 1.113], [11.152, 11.936, 1.939], [6.595, 0.621, 8.161], [2.27, 13.981, 9.641], [12.006, 0.492, 6.665], [10.403, 9.027, 13.667], [11.488, 10.778, 8.542], [6.782, 10.446, 0.113], [2.208, 3.227, 11.143], [8.175, 3.675, 9.738], [5.751, 9.182, 10.981], [6.049, 5.419, 11.853], [13.64, 11.326, 5.431], [7.847, 9.947, 4.184], [6.152, 7.385, 1.493], [12.238, 7.474, 7.54], [2.909, 12.781, 3.775]]}}, "run_times": ["melt and quench on a learned NEP in LAMMPS, and an anneal on PET-MAD-S 1.6, 6 runs (100 atoms): 667 to 708 s each on 4 vCPUs (Intel Xeon).", "r²SCAN+rVV10 relaxation in VASP, 6 runs (100 atoms): 598 to 1,773 s each on 16 vCPUs (AMD EPYC).", "r²SCAN response to a field in VASP, with no result: 9,590 s on 16 vCPUs (AMD EPYC).", "r²SCAN+rVV10 elastic constants in VASP, 6 runs (100 atoms): 840 to 1,458 s each on 16 vCPUs (AMD EPYC).", "HSE06 levels in VASP, 4 runs (100 atoms): 157 to 395 s each on 16 vCPUs (AMD EPYC).", "r²SCAN optical spectrum in VASP, 4 runs (100 atoms): 413 to 836 s each on 16 vCPUs (AMD EPYC, Intel Xeon).", "r²SCAN response to a field in VASP, 3 runs (100 atoms): 1,867 to 5,584 s each on 16 vCPUs (AMD EPYC, Intel Xeon).", "r²SCAN+rVV10 force constants in VASP, 3 runs (100 atoms): 607 to 735 s each on 16 vCPUs (AMD EPYC)."]}